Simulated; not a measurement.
{"formula": "Ti2AgAl", "space_group": "P4/mmm", "property": "electric field gradients and quadrupole couplings", "method": {"name": "r²SCAN", "program": "dft", "known_error": "In our tests on 74 crystals, none a known magnet or with a U, 83 quadrupole couplings lay typically 10% from the measured ones, but small ones can be far off, and in four salts with nearly degenerate d orbitals Fe's Mössbauer splittings were mostly 1.6 to 3 times too large."}, "notes": ["The gradients are for atoms at rest. Vzz is the tensor's principal value of largest size. A coupling is the size of eQVzz/h, for the isotope's tabulated quadrupole moment Q (Stone, IAEA, INDC(NDS)-0833, 2021).", "The gradients are those of the magnetic state, whose order, uneven filling of the orbitals or slight distortion can give a site a gradient or an asymmetry that the structure's symmetry forbids. Where it makes a site's atoms differ, the largest is given. An NQR line leaves out the hyperfine field of that order, which would split it.", "The remaining notes are on the crystal's structure and ground state.", "r²SCAN can give a metal moments that are too large, or that the real one lacks, and can choose the wrong order."], "caution": "Some of these results are doubtful; see the notes after them.", "structure": {"cell": {"a": 3.948, "c": 4.259}, "sites": [["Ti", "2e", 0, 0.5, 0.5], ["Ag", "1a", 0, 0, 0], ["Al", "1c", 0.5, 0.5, 0]], "relaxed_in": "r²SCAN", "starting_structure": "a calculated one from the Alexandria database"}, "values": {"sites": {"Ti": {"Vzz_1e21_V_per_m2": -1.06, "asymmetry": 0.58, "isotope": "49Ti", "quadrupole_coupling_size_MHz": 6.35, "highest_NQR_line_MHz": 1.31}, "Ag": {"Vzz_1e21_V_per_m2": -9.95, "asymmetry": 0.0}, "Al": {"Vzz_1e21_V_per_m2": -2.33, "asymmetry": 0.0, "Vzz_axis": "along c", "isotope": "27Al", "quadrupole_coupling_size_MHz": 8.25, "highest_NQR_line_MHz": 2.47}}}, "ground_state": {"method": "r²SCAN", "program": "dft", "energy_above_hull_meV_per_atom": 51, "magnetic_order": "ferromagnetic", "kind_of_order_is_decided_in_this_method": false}, "notes_on_the_results": {"notes": ["By Löwdin's projections, Al's p orbital along the axis of Vzz holds 1.02 electrons, and the two across it 0.89 each on average. These counts move charge from anions to cations, so they compare only between sites with like neighbours, and to about 0.03 electron. In our tests an imbalance of under 0.2 electron followed the gradient poorly.", "At Ti and Ag, a coarser mesh of k-points may change the gradient by up to a quarter, or by 0.04 × 10²¹ V/m² where it is small.", "The remaining notes are on the crystal's structure and ground state.", "The magnetic order is undecided, since the lowest states are too close to rank with confidence."]}, "run_times": {"this_property": ["r²SCAN single point with electric field gradients, 2 runs (4 atoms, spin-polarised): 45 s (5,850 k-points) and 49 s (14,400 k-points) on 16 vCPUs (Intel Xeon).", "r²SCAN single point (4 atoms, 3,456 k-points, spin-polarised): 74 s on 4 vCPUs (Intel Xeon).", "Together these used 30 vCPU-minutes."]}}